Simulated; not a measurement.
{"formula": "TlInCl2", "space_group": "P4mm", "property": "spin–orbit splittings at the band edges", "method": {"name": "r²SCAN with spin–orbit coupling", "program": "dft", "known_error": "In our tests on 11 semiconductors with no atom heavier than tellurium, r²SCAN's split-off energies were typically 5% under the measured ones (in Carrier and Wei, arXiv:cond-mat/0403409), while its gaps are usually too narrow, and its spin splittings have had only one test against measurement (Sakano et al., arXiv:1205.3005)."}, "notes": ["The bands, and so the gap, were made self-consistent with spin–orbit coupling, with no atom moved.", "Coordinates of k are in the reciprocal axes of the conventional cell.", "The remaining notes are on the crystal's structure and ground state.", "Without spin–orbit coupling, the gap in r²SCAN+rVV10 of a halide of Tl or Pb is typically about 10% too narrow.", "With spin–orbit coupling a gap in r²SCAN+rVV10 is usually too narrow, so it needn't be nearer the real one than the gap without."], "caution": "The crystal's structure or ground state is in some doubt; see the notes after the results.", "structure": {"cell": {"a": 4.242, "c": 6.58}, "sites": [["Tl", "1a", 0, 0, 0], ["In", "1b", 0.5, 0.5, 0.4384], ["Cl", "1a", 0, 0, 0.5377], ["Cl", "1b", 0.5, 0.5, 0.854]], "relaxed_in": "r²SCAN+rVV10", "starting_structure": "a calculated one from the Alexandria database"}, "values": {"r²SCAN_gap_without_the_coupling_eV": 2.44, "r²SCAN_gap_with_the_coupling_eV": 2.17, "valence_top_at": "near k = (0.42, 0, 0.5)", "conduction_bottom_at": "near k = (0.5, 0.21, 0.5)", "valence_spin_splitting_meV": 23, "conduction_spin_splitting_meV": 310}, "ground_state": {"method": "r²SCAN+rVV10", "program": "dft", "energy_above_hull_meV_per_atom": 47, "magnetic_order": "none"}, "notes_on_the_results": {"notes": ["Without the coupling, neither edge is a threefold level that lies clear of the other bands, so no split-off energy is given.", "Spins at the valence edge: the band's two branches lie 23 meV apart. The edge lies 0.123 Å⁻¹ from R, where time reversal makes them meet, and 24 meV higher than the band there. That is more than the splitting, so the edge has been moved by something else, and no linear coefficient describes it. Close to R the band's branches part by 2αk, with α of 0.10 eV Å along [1 0 0], 0.07 along [0 1 0], and next to nothing at right angles to both, which doesn't count as the edge's.", "Spins at the conduction edge: the band's two branches lie 306 meV apart. The edge is a valley away from the k-points at which time reversal makes them meet, so it has no linear coefficient. Of such points the band comes nearest to the edge at R, 343 meV higher, near which its branches part by 2αk, with α of 2.97 eV Å along [1 0 0], 0.83 along [0 1 0], and next to nothing at right angles to both.", "The remaining notes are on the crystal's structure and ground state.", "The crystal's relaxation moved far from the starting structure.", "Another structure of this formula, one from Alexandria in space group Amm2, lies 21 meV per atom below the crystal."]}, "run_times": {"this_property": ["r²SCAN single point, 2 runs (4 atoms): 5 s (72 k-points) and 8 s (384 k-points) on 4 vCPUs (Intel Xeon).", "r²SCAN single point with band energies, 3 runs (4 atoms, 72 k-points): from 7 s (bands at 27 k-points) to 14 s (bands at 79 k-points) on 4 vCPUs (Intel Xeon), summing to 29 s.", "r²SCAN+SOC single point with band energies (4 atoms, 72 k-points, with a search for the band edges over many further k-points): 12 s on 16 vCPUs (Intel Xeon).", "Together these used 6.0 vCPU-minutes."]}}